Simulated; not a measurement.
{"formula": "Ca3Mg5", "space_group": "Cmmm", "property": "Bader charges", "method": {"name": "r²SCAN, with Bader's analysis of the density", "program": "our DFT code", "known_error": "In our tests on over 100 crystals, our DFT code's and VASP's mean charges of an element differed by 0.01 e in the median, and by about 0.3 e at most, in perchlorates, where our DFT code's match a calculation with all the electrons."}, "notes": ["Sites are numbered by element in the order of the structure's list, and are given only where an element's atoms differ by 0.05 e or more.", "A Bader charge is not an oxidation state: in a salt it's usually smaller, and in an alloy it also counts how the atoms share the space.", "Our own script averages the atoms' charges, and gives any maximum of the density on a bond between two like atoms of a non-metal or metalloid to those atoms.", "Electrons between the atoms, as in an electride, count as an atom's unless the density has a maximum there."], "caution": "The crystal's structure or ground state is in some doubt; see the notes after the results.", "values": {"mean_charges_e": {"Ca": 1.19, "Mg": -0.71}, "charges_of_unlike_sites_e": {"Mg1": 0.15, "Mg2": -0.94, "Mg3": -0.91}, "mean_basin_volumes_Å3": {"Ca": 17.8, "Mg": 35.9}}, "structure": {"cell": {"a": 7.98, "b": 10.914, "c": 5.343}, "sites": [["Ca", "2a", 0, 0, 0], ["Ca", "4j", 0, 0.2524, 0.5], ["Mg", "2b", 0.5, 0, 0], ["Mg", "4e", 0.25, 0.25, 0], ["Mg", "4h", 0.2643, 0, 0.5]], "relaxed_in": "r²SCAN", "starting_structure": "a calculated one from the Alexandria database"}, "ground_state": {"method": "r²SCAN", "program": "our DFT code", "energy_above_hull_meV_per_atom": 93, "magnetic_order": "none"}, "notes_on_the_results": {"notes": ["The remaining notes are on the crystal's structure and ground state.", "The crystal's relaxation moved far from the starting structure."]}, "run_times": {"this_property": ["Our DFT code, r²SCAN single point with Bader charges (8 atoms, 420 k-points): 19 s on 4 vCPUs (AMD EPYC)."]}}